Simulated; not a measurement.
{"formula": "C14H15N3OS", "space_group": "P2_1", "property": "electric field gradients and quadrupole couplings", "method": {"name": "r²SCAN+rVV10", "program": "dft", "known_error": "In our tests on 74 crystals, 83 quadrupole couplings of various elements lay typically 10% from the measured ones, and within 25% four times in five, though small ones can be far off."}, "notes": ["The gradients are for atoms at rest. Vzz is the tensor's principal value of largest size. A coupling is the size of eQVzz/h, for the isotope's tabulated quadrupole moment Q (Stone, IAEA, INDC(NDS)-0833, 2021). A site's number counts its element's sites in the structure's order.", "Our tests had no ²H, and no ¹⁴N in a molecule. Where water or a CH₃, NH₃ or NH₄ group turns, a measured coupling is an average, and can be far smaller.", "The remaining notes are on the crystal's structure and ground state.", "In a crystal of molecules, the gap in r²SCAN+rVV10 was typically 35 to 45% narrower than by G₀W₀ in our tests."], "caution": "Some of these results are doubtful; see the notes after them.", "values": {"sites": {"C1": {"Vzz_1e21_V_per_m2": 2.91, "asymmetry": 0.57}, "C2": {"Vzz_1e21_V_per_m2": 2.86, "asymmetry": 0.56}, "C3": {"Vzz_1e21_V_per_m2": 2.57, "asymmetry": 0.31}, "C4": {"Vzz_1e21_V_per_m2": -1.75, "asymmetry": 0.88}, "C5": {"Vzz_1e21_V_per_m2": -2.67, "asymmetry": 0.11}, "C6": {"Vzz_1e21_V_per_m2": 1.5, "asymmetry": 0.67}, "C7": {"Vzz_1e21_V_per_m2": 2.99, "asymmetry": 0.67}, "C8": {"Vzz_1e21_V_per_m2": 2.79, "asymmetry": 0.24}, "C9": {"Vzz_1e21_V_per_m2": -2.14, "asymmetry": 0.86}, "C10": {"Vzz_1e21_V_per_m2": 3.92, "asymmetry": 0.06}, "C11": {"Vzz_1e21_V_per_m2": 3.06, "asymmetry": 0.42}, "C12": {"Vzz_1e21_V_per_m2": 2.78, "asymmetry": 0.51}, "C13": {"Vzz_1e21_V_per_m2": 2.27, "asymmetry": 0.17}, "C14": {"Vzz_1e21_V_per_m2": 2.22, "asymmetry": 0.09}, "H1": {"Vzz_1e21_V_per_m2": 2.82, "asymmetry": 0.06, "isotope": "2H", "quadrupole_coupling_size_MHz": 0.195, "highest_NQR_line_MHz": 0.149}, "H2": {"Vzz_1e21_V_per_m2": 2.61, "asymmetry": 0.05, "isotope": "2H", "quadrupole_coupling_size_MHz": 0.18, "highest_NQR_line_MHz": 0.138}, "H3": {"Vzz_1e21_V_per_m2": 2.95, "asymmetry": 0.09, "isotope": "2H", "quadrupole_coupling_size_MHz": 0.204, "highest_NQR_line_MHz": 0.158}, "H4": {"Vzz_1e21_V_per_m2": 2.6, "asymmetry": 0.04, "isotope": "2H", "quadrupole_coupling_size_MHz": 0.18, "highest_NQR_line_MHz": 0.137}, "H5": {"Vzz_1e21_V_per_m2": 2.71, "asymmetry": 0.05, "isotope": "2H", "quadrupole_coupling_size_MHz": 0.188, "highest_NQR_line_MHz": 0.143}, "H6": {"Vzz_1e21_V_per_m2": 2.78, "asymmetry": 0.07, "isotope": "2H", "quadrupole_coupling_size_MHz": 0.192, "highest_NQR_line_MHz": 0.147}, "H7": {"Vzz_1e21_V_per_m2": 2.77, "asymmetry": 0.08, "isotope": "2H", "quadrupole_coupling_size_MHz": 0.192, "highest_NQR_line_MHz": 0.148}, "H8": {"Vzz_1e21_V_per_m2": 2.85, "asymmetry": 0.05, "isotope": "2H", "quadrupole_coupling_size_MHz": 0.197, "highest_NQR_line_MHz": 0.15}, "H9": {"Vzz_1e21_V_per_m2": 2.64, "asymmetry": 0.07, "isotope": "2H", "quadrupole_coupling_size_MHz": 0.183, "highest_NQR_line_MHz": 0.14}, "H10": {"Vzz_1e21_V_per_m2": 2.92, "asymmetry": 0.07, "isotope": "2H", "quadrupole_coupling_size_MHz": 0.201, "highest_NQR_line_MHz": 0.155}, "H11": {"Vzz_1e21_V_per_m2": 2.69, "asymmetry": 0.06, "isotope": "2H", "quadrupole_coupling_size_MHz": 0.186, "highest_NQR_line_MHz": 0.142}, "H12": {"Vzz_1e21_V_per_m2": 2.9, "asymmetry": 0.05, "isotope": "2H", "quadrupole_coupling_size_MHz": 0.2, "highest_NQR_line_MHz": 0.153}, "H13": {"Vzz_1e21_V_per_m2": 2.64, "asymmetry": 0.05, "isotope": "2H", "quadrupole_coupling_size_MHz": 0.182, "highest_NQR_line_MHz": 0.139}, "H14": {"Vzz_1e21_V_per_m2": 2.74, "asymmetry": 0.03, "isotope": "2H", "quadrupole_coupling_size_MHz": 0.19, "highest_NQR_line_MHz": 0.144}, "H15": {"Vzz_1e21_V_per_m2": 2.95, "asymmetry": 0.05, "isotope": "2H", "quadrupole_coupling_size_MHz": 0.204, "highest_NQR_line_MHz": 0.155}, "O": {"Vzz_1e21_V_per_m2": -14.6, "asymmetry": 0.35, "isotope": "17O", "quadrupole_coupling_size_MHz": 9.02, "highest_NQR_line_MHz": 2.64}, "N1": {"Vzz_1e21_V_per_m2": -9.1, "asymmetry": 0.02, "Vzz_axis": "at 87° to its shortest bond (to C)", "isotope": "14N", "quadrupole_coupling_size_MHz": 4.5, "highest_NQR_line_MHz": 3.39}, "N2": {"Vzz_1e21_V_per_m2": -10.8, "asymmetry": 0.05, "Vzz_axis": "at 89° to its shortest bond (to C)", "isotope": "14N", "quadrupole_coupling_size_MHz": 5.34, "highest_NQR_line_MHz": 4.08}, "N3": {"Vzz_1e21_V_per_m2": -8.48, "asymmetry": 0.12, "Vzz_axis": "at 57° to its shortest bond (to C)", "isotope": "14N", "quadrupole_coupling_size_MHz": 4.19, "highest_NQR_line_MHz": 3.27}, "S": {"Vzz_1e21_V_per_m2": 15.9, "asymmetry": 0.44, "isotope": "33S", "quadrupole_coupling_size_MHz": 26.6, "highest_NQR_line_MHz": 13.8}}}, "structure": {"cell": {"a": 6.243, "b": 7.314, "c": 13.79, "beta": 102.28}, "sites": [["C", "2a", 0.0276, 0, 0.2169], ["C", "2a", 0.0365, 0.8807, 0.3814], ["C", "2a", 0.032, 0.0067, 0.4687], ["C", "2a", 0.1428, 0.0539, 0.139], ["C", "2a", 0.2165, 0.1774, 0.9826], ["C", "2a", 0.2426, 0.9488, 0.6801], ["C", "2a", 0.3297, 0.5492, 0.2671], ["C", "2a", 0.3469, 0.007, 0.1244], ["C", "2a", 0.3541, 0.0285, 0.6114], ["C", "2a", 0.3551, 0.9213, 0.7765], ["C", "2a", 0.3666, 0.0332, 0.3536], ["C", "2a", 0.3649, 0.1515, 0.4449], ["C", "2a", 0.3889, 0.0779, 0.0352], ["C", "2a", 0.4252, 0.4723, 0.1951], ["H", "2a", 0.0465, 0.4382, 0.4782], ["H", "2a", 0.0673, 0.6276, 0.5587], ["H", "2a", 0.0713, 0.9115, 0.6595], ["H", "2a", 0.1291, 0.7565, 0.4076], ["H", "2a", 0.1289, 0.345, 0.6571], ["H", "2a", 0.1586, 0.5916, 0.2489], ["H", "2a", 0.2075, 0.2523, 0.9141], ["H", "2a", 0.2721, 0.8596, 0.8299], ["H", "2a", 0.282, 0.2808, 0.4202], ["H", "2a", 0.3314, 0.4512, 0.1205], ["H", "2a", 0.429, 0.1142, 0.2994], ["H", "2a", 0.4633, 0.9243, 0.1751], ["H", "2a", 0.4733, 0.9143, 0.3745], ["H", "2a", 0.4679, 0.6825, 0.5172], ["H", "2a", 0.4583, 0.5577, 0.9882], ["O", "2a", 0.1735, 0.4769, 0.8043], ["N", "2a", 0.1455, 0.9694, 0.3106], ["N", "2a", 0.253, 0.063, 0.5144], ["N", "2a", 0.4337, 0.5765, 0.3611], ["S", "2a", -0.001, 0.6819, 0.9593]], "relaxed_in": "r²SCAN+rVV10", "starting_structure": "a measured one from the Crystallography Open Database"}, "ground_state": {"method": "r²SCAN+rVV10", "program": "dft", "energy_above_hull_meV_per_atom": 205, "magnetic_order": "none"}, "notes_on_the_results": {"notes": ["By Löwdin's projections, N1's p orbital along the axis of Vzz holds 1.60 electrons, and the two across it 1.17 each on average; N2's p orbital along the axis of Vzz holds 1.65 electrons, and the two across it 1.16 each on average; N3's p orbital along the axis of Vzz holds 1.60 electrons, and the two across it 1.19 each on average. These counts move charge from anions to cations, so they compare only between sites with like neighbours, and to about 0.03 electron. In our tests such counts followed large changes of a gradient, but not always those of about 10%.", "Where the asymmetry is near 1, Vzz's sign and axis say little."]}, "run_times": {"this_property": ["r²SCAN+rVV10 single point with electric field gradients (68 atoms, 75 k-points): 32 s on 16 vCPUs (AMD EPYC).", "r²SCAN+rVV10 single point (68 atoms, 75 k-points): 48 s on 16 vCPUs (AMD EPYC).", "Together these used 21 vCPU-minutes."]}}